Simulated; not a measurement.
{"formula": "Be3Al2Si6O18", "space_group": "P6/mcc", "property": "the elastic constants, and the bulk, shear and Young's moduli", "method": {"name": "small strains, starting from the crystal as relaxed in vdW-DF-cx", "program": "VASP 6.6.1", "run_in": "vdW-DF-cx", "as_run": ["VASP strained the relaxed crystal, in vdW-DF-cx."], "in_general": "The cell is strained slightly along each independent direction, its atoms are relaxed, and the elastic constants are read from the stresses, in the ground state's own method and magnetic order. The moduli are Hill's means for a dense polycrystal at 0 K. They say how a perfect crystal gives at first, and nothing of when it yields or breaks. Our DFT code, VASP or ABINIT gives the forces and stresses, and our own scripts fit the constants to them. Outside our DFT code they also relax the atoms, and they correct VASP's stress for its cutoff."}, "notes": ["VASP strained the relaxed crystal, in vdW-DF-cx."], "values": {"bulk_modulus_in_GPa": 173, "shear_modulus_in_GPa": 72, "Young's_modulus_in_GPa": 189}, "structure": {"cell": {"a": 9.273, "c": 9.26}, "sites": [["Be", "6f", 0.5, 0, 0.25], ["Al", "4c", "1/3", "2/3", 0.25], ["Si", "12l", 0.1161, 0.3884, 0], ["O", "12l", 0.0735, 0.7634, 0], ["O", "24m", 0.1456, 0.4994, 0.1456]], "relaxed_in": "vdW-DF-cx", "starting_structure": "a measured one from the Crystallography Open Database"}, "notes_on_the_results": {"notes": ["Elastic constants in GPa (atoms relaxed under strains of about 1%, x along a and y in the plane of a and b): C₁₁ = 288, C₁₂ = 125, C₁₃ = 117, C₃₃ = 266, C₄₄ = 59.6.", "A polycrystal, by Hill's mean: bulk modulus 173 GPa, shear modulus 71.7 GPa, Young's modulus 189 GPa, Poisson's ratio 0.32."]}, "run_times": {"this_calculation": ["The learned potential PET-OMat, finite-difference Hessian to precondition DFT's relaxation, 5 runs (58 atoms): 11 to 21 s each on 4 vCPUs (AMD EPYC), summing to 76 s.", "VASP, vdW-DF-cx relaxation in a fixed cell for the elastic constants, 5 runs (58 atoms, 4×4×4 k-mesh): from 8.3 min (2 steps) to 38 min (3 steps) on 32 vCPUs, summing to 99 min.", "Together these used 53 vCPU-hours."]}}